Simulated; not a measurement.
{"formula": "Nb3Ge", "space_group": "Pm-3n", "property": "sound speeds, the Debye temperature, and rough estimates of the thermal conductivity", "method": {"name": "Christoffel's equation for sound, starting from the crystal as relaxed in LAK", "program": "VASP 6.6.1", "in_general": "The elastic constants, from strained cells in the ground state's own method, give the speeds and the Debye temperature. Cahill's model gives the conductivity of a glass, and Slack's formula a rough one for the crystal, with no scattering calculated and the anharmonicity guessed from Poisson's ratio. In our test on 51 measured crystals, with r²SCAN's elastic constants, Slack's was typically off by a factor of 2.6, either way. The ground state's own program gives the stresses. Our own scripts fit the elastic constants to them, and apply the published formulas."}, "caution": "Some of these results are doubtful; see the notes after them.", "values": {"longitudinal_sound_speed_of_a_polycrystal_in_km/s": null, "shear_sound_speed_of_a_polycrystal_in_km/s": null, "Debye_mean_of_the_sound_speeds_in_km/s": null, "highest_sound_speed_in_any_direction_in_km/s": null, "lowest_sound_speed_in_any_direction_in_km/s": null, "acoustic_impedance_of_a_polycrystal_in_MRayl": null, "Debye_temperature_from_the_elastic_constants_in_K": null, "least_lattice_thermal_conductivity_at_300_K_by_Cahill's_model_in_W/(m_K)": null, "lattice_thermal_conductivity_at_300_K_by_Slack's_formula_in_W/(m_K)": null}, "structure": {"cell": {"a": 5.215}, "sites": [["Nb", "6c", 0.25, 0, 0.5], ["Ge", "2a", 0, 0, 0]], "relaxed_in": "LAK", "starting_structure": "a calculated one from the Materials Project"}, "notes_on_the_results": {"notes": ["Sound, from the elastic constants by VASP's LAK: not settled. A strained cell lies 1.2 meV per atom lower than it would if its stress were linear in the strain, so the stresses give no reliable elastic constants. That can happen where a strain lets an open shell's orbitals or spins settle into another state, or where the crystal is near an instability."]}, "run_times": {"this_calculation": ["The learned potential PET-OMat, finite-difference Hessian to precondition DFT's relaxation, 3 runs (8 atoms): 1 to 9 s each on 4 vCPUs (Intel Xeon), summing to 18 s.", "VASP, LAK relaxation in a fixed cell for the elastic constants, 2 runs (8 atoms, 13×13×13 k-mesh, spin-polarised): 74 min (4 steps) and 2.3 h (6 steps) on 32 vCPUs.", "VASP, LAK relaxation in a fixed cell for the elastic constants (8 atoms, 13×13×13 k-mesh, spin-polarised, 1 step): 5.2 min on 16 vCPUs (AMD EPYC).", "Together these used 115 vCPU-hours."]}}